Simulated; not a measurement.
{"formula": "KAgHfTe2Se", "space_group": "P2_1/m", "property": "self-trapping of a carrier as a small polaron", "of": {"carrier": "hole"}, "method": {"name": "r²SCAN+rVV10 supercell at one k-point, searched from several distortions in PBEsol, with the carrier's self-interaction avoided by taking its energy from an orbital of the distorted, neutral cell and its forces from a run with a twentieth of it", "program": "VASP 6.6.1, with our DFT code for the permittivities", "known_error": "In 34 cases in oxides and halides, of which only three were free holes, it agreed with measurement on whether a carrier traps itself."}, "notes": ["A starting distortion around a single atom was calculated for Te, Ag and Se, and for no other element.", "Only a few of the crystal's bonds and sites were distorted, so a trap elsewhere isn't ruled out.", "The values leave out spin–orbit coupling.", "The remaining notes are on the crystal's structure and ground state.", "r²SCAN+rVV10 puts Cu's and Ag's filled d levels too high, so such a compound's gap is typically 0.6 to 1.1 eV too narrow, and can close."], "values": {"trapping_energy_eV": 0.0}, "structure": {"cell": {"a": 8.557, "b": 4.096, "c": 10.297, "beta": 109.94}, "sites": [["K", "2e", 0.2404, 0.25, 0.2254], ["Ag", "2e", 0.4261, 0.25, 0.8989], ["Hf", "2e", 0.8219, 0.25, 0.3454], ["Te", "2e", 0.4067, 0.25, 0.6268], ["Te", "2e", 0.7803, 0.25, 0.0597], ["Se", "2e", 0.9594, 0.25, 0.627]], "relaxed_in": "r²SCAN+rVV10", "starting_structure": "a calculated one from the Open Quantum Materials Database"}, "ground_state": {"method": "r²SCAN+rVV10", "program": "our DFT code", "energy_above_hull_meV_per_atom": 0, "magnetic_order": "none"}, "notes_on_the_results": {"notes": ["The supercell has 48 atoms, and its images lie 10.9 Å apart. In that cell, at one mean-value k-point, away from Γ, VASP relaxed six starting distortions with PBEsol, in which none bound the hole, and then the likeliest of them with r²SCAN+rVV10. In r²SCAN+rVV10, at that k-point, the undistorted cell's highest filled orbital is 54% on Te, 25% on Ag, 13% on Hf and 6% on Se, counting only what lies within spheres about the atoms.", "No self-trapped hole was found. From the likeliest starting structure it spread too far to count as localised in both functionals, even when the forces that it exerts on the atoms were artificially increased. So the trapping energy is given as 0. A large polaron, wider than the cell, isn't ruled out."]}, "run_times": {"this_property": ["Our DFT code, r²SCAN single point, 2 runs (12 atoms): 18 s (32 k-points) and 43 s (120 k-points) on 4 vCPUs (Intel Xeon).", "Our DFT code, r²SCAN single point with band energies, 2 runs (12 atoms, 72 k-points): 15 s (bands at 120 k-points) and 21 s (bands at 37 k-points) on 16 vCPUs.", "Our DFT code, r²SCAN DFPT permittivity and Born charges with their ground state (12 atoms, 30 k-points): 5.8 min on 16 vCPUs (Intel Xeon).", "Our DFT code, r²SCAN DFPT Γ-point phonons with their ground state (12 atoms, 30 k-points): 23 min on 16 vCPUs (Intel Xeon).", "pydefect, finite-size charge corrections: 3 s on 4 vCPUs (Intel Xeon)."]}}